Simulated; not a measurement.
{"step": "CHCHC(C)O* → CCHC(C)O* + H*", "face": "Ru(10-15)", "about": "Part of a network of reactions for the thermal atomic layer deposition of Ru on itself. The slab was cut from the crystal at rev-vdW-DF2's lattice (a = 2.711, c = 4.276 Å), and is 7.2 Å thick, with its lowest 50% of atoms held. It has narrow (0001) terraces, between steps of both close-packed sorts. In rev-vdW-DF2's tests of this slab with Cl, CO and an adatom, a finer k-mesh than the energies' moved an energy of adsorption by up to 0.01 eV (0.6%), a wider cell (where the site was the same) by 0.01 eV (0.6%), and more held layers by 0.13 eV (7.0%), where the percentages are of those energies' mean size.", "method": "Plane-wave PAW DFT in our DFT code. rev-vdW-DF2 made the structures and vibrations, from starts that learned potentials proposed, and r²SCAN+rVV10, optB88-vdW and RPBE are single points on those structures. optB88-vdW is close kin to rev-vdW-DF2, so their agreement shows little, and RPBE has no dispersion, so it binds large fragments too weakly. A star marks what is adsorbed. Each fragment is alone in its cell on a clean face, where a film that grows is crowded and rough. Energies are electronic, with no zero-point energy unless they say so. The slab is Ru80, with its lowest 40 atoms held, in a cell of 1.35 nm² by 22.5 Å, with a dipole correction. Its k-mesh is 2×2 shifted for structures and 3×3 for energies, which are extrapolated from a Gaussian smearing of 0.2 eV. Each energy had a search for lower electronic states. rev-vdW-DF2's also tested for a magnet, and the other methods have spin only where it found one. Wavenumbers are with the slab held still, so by the reduced mass the stretch of a bond to one of its atoms is too low, by up to about half where that atom is much the lighter. Reactants and products are each at their lowest found, and apart, from runs that aren't among those timed here. Atoms count as bonded within 1.22 times the sum of their covalent radii plus 0.1 Å, and hollows of different stacking aren't told apart.", "search": "The learned potential PET-MAD began 18 scans and 40 guesses with the bonds half made, and refined the lowest, which it also tried at 24 other places. Another learned potential climbed from 32 copies of the lowest tops. DFT tried 2 of the lowest paths, and a lower one may exist. Moves between sites and conformers are taken to be faster than the step. One calculator jumped between all these structures, which is the likely cause of any warning on its trajectory's energy.", "known_errors": ["Against 15 barriers of small molecules on Ru, Rh, Ir and NiAl, derived from measurements (three are those of functionals that match molecular beams, one of them RPBE), the mean absolute error was 0.41 eV (46% of the mean size) in rev-vdW-DF2, 0.50 (55%) in r²SCAN+rVV10, 0.35 (39%) in optB88-vdW and 0.16 (18%) in RPBE. On average rev-vdW-DF2 put the 7 from the gas 0.56 eV (77%) too low, the 5 splittings on the surface 0.29 eV (31%) too low and the 3 recombinations 0.28 eV (22%) too high. In rev-vdW-DF2, 29 differences between them of over 0.2 eV (0.87 on average) were 58% off, and 86% had the right sign. So rev-vdW-DF2 missed our pass mark (0.2 eV and 25%, with differences under 50% off and 85% right in sign). RPBE met it. Trends between faces are barely tested. No measured case had a halogen, a precursor or a large ligand, or was on Mo or a silicide.", "A random 162 steps were searched again on PET-MAD alone, about three times as hard and from another seed. In rev-vdW-DF2 its top was over 0.1 eV lower (about 14% of a typical barrier) in 24, and that much higher in 11. Only 10 of the lower ones were converged saddles that lead to the products, and those were at most 0.5 eV lower.", "As a test of the program alone, VASP made r²SCAN+rVV10 single points on the same structures for 1099 steps of smaller fragments without spin. Its barriers differed from our DFT code's by a mean 0.004 eV (0.6% of their mean size), and by at most 0.03."], "outcome": "The top is a saddle that was converged on DFT's forces, with a negative curvature along its mode. DFT relaxations from its two sides gave the structures before and after it. Those could stop at 0.05 eV/Å, so either may be a shelf and no true minimum.", "top_above_the_reactants_eV": {"rev-vdW-DF2": 0.32, "r²SCAN+rVV10": 0.35, "optB88-vdW": 0.34, "RPBE": 0.31, "range": "0.04 eV, 12% of their mean size (0.03 eV without RPBE)"}, "reaction_energy_eV": {"rev-vdW-DF2": -0.36, "r²SCAN+rVV10": -0.41, "optB88-vdW": -0.31, "RPBE": -0.39, "range": "0.10 eV, 27% of their mean size (0.10 eV without RPBE)", "signs": "agree"}, "rates": {"about": "By transition-state theory, at kT/h over the highest in free energy of the top and the two sides, with no tunnelling, diffusion or count of equivalent paths. Where two fragments meet, a constant is per site, and is to be multiplied by both coverages. The adsorbate's atoms vibrate harmonically on a rigid slab, with imaginary modes and those under 50 cm⁻¹ raised to that, which understates the entropy of what is loosely bound.", "°C": [200, 300, 400], "forward": {"rev-vdW-DF2_zero_point_change_to_the_top_eV": -0.12, "rev-vdW-DF2_prefactor_over_the_top_at_300_°C_per_s": "1.4e+13", "log10_rate_constant_per_s": {"rev-vdW-DF2": [10.9, 11.4, 11.7], "r²SCAN+rVV10": [10.7, 11.2, 11.5], "optB88-vdW": [10.7, 11.2, 11.6], "RPBE": [11.1, 11.5, 11.8], "range": [0.4, 0.3, 0.3], "range_without_RPBE": [0.2, 0.2, 0.2]}}, "backward": {"rev-vdW-DF2_zero_point_change_to_the_top_eV": -0.01, "rev-vdW-DF2_prefactor_over_the_top_at_300_°C_per_s": "1.2e+13", "log10_rate_constant_per_s": {"rev-vdW-DF2": [5.8, 7.1, 8.1], "r²SCAN+rVV10": [5.1, 6.5, 7.5], "optB88-vdW": [6.1, 7.4, 8.3], "RPBE": [5.7, 7.1, 8.0], "range": [1.0, 0.9, 0.8], "range_without_RPBE": [1.0, 0.9, 0.8]}}}, "in_rev-vdW-DF2": {"apart": {"CHCHC(C)O*": "C to 3 Ru (×2); C to 1 Ru (×2); O to 1 Ru; H to 1 Ru", "CCHC(C)O*": "C to 4 Ru; C to 1 Ru (×2); C to 3 Ru; O to 1 Ru", "H*": "H to 2 Ru"}, "along_the_path": {"before": {"eV_against_the_top_on_the_structures_mesh": -0.33, "parting_C6–H7_Å": 1.15, "bonded": "C to 3 Ru (×2); C to 1 Ru (×2); O to 1 Ru; H to 1 Ru"}, "top": {"eV_against_the_top_on_the_structures_mesh": 0.0, "parting_C6–H7_Å": 1.63, "bonded": "C to 3 Ru (×2); C to 1 Ru (×2); O to 1 Ru; H to 1 Ru"}, "after": {"eV_against_the_top_on_the_structures_mesh": -0.55, "parting_C6–H7_Å": 2.59, "bonded": "C to 3 Ru (×2); C to 1 Ru (×2); O to 1 Ru; H to 2 Ru"}}, "at_the_top": {"bonds_to_the_slab_Å": {"C1–Ru(s)": [2.0, 2.02, 2.1], "C2–Ru(s)": [2.46], "O3–Ru(s)": [2.02], "C4–Ru(s)": [2.39], "C6–Ru(s)": [2.0, 2.02, 2.11], "H7–Ru(s)": [1.67]}, "own_bonds_Å": {"C1–C2": 1.45, "C2–O3": 1.32, "C2–C4": 1.48, "C4–H5": 1.09, "C4–C6": 1.42}, "bader_charge_e": -1.38, "bader_charges_e": {"C1": -0.51, "C2": 0.64, "O3": -1.05, "C4": -0.07, "H5": 0.08, "C6": -0.41, "H7": -0.07}, "work_function_eV": {"clean": 4.87, "with_it": 4.9}, "d_band_centre_of_the_bonded_atoms_when_clean_eV": -1.47, "largest_move_of_a_slab_atom_Å": 0.14, "wavenumbers_cm-1": "743i 158 214 241 321 342 399 416 487 546 576 624 674 763 925 1121 1170 1244 1317 1784 3070", "structure_Å": "C1 0.00 0.00 0.01; C2 0.39 -1.04 0.94; O3 1.61 -1.15 1.46; C4 -0.71 -1.94 1.33; H5 -0.57 -2.67 2.14; C6 -1.96 -1.54 0.78; H7 -3.22 -2.09 1.65; Ru(s) 0.28 1.40 -1.42; Ru(s) 0.58 -1.36 -1.49; Ru(s) -1.87 -0.16 -0.68; Ru(s) 2.88 -1.09 -0.10; Ru(s) -1.44 -2.95 -0.70; Ru(s) -3.82 -1.81 0.11"}}, "run_times": ["a search for a fragment's poses with the learned potential PET-MAD (87 atoms): 1,055 s on 16 vCPUs (Intel Xeon).", "a search for a step's saddles with the learned potential PET-MAD (87 atoms): 812 s on 16 vCPUs (AMD EPYC).", "rev-vdW-DF2 search for a saddle and its ends in our DFT code, with the learned potential PET-MAD choosing the steps (87 atoms): 571 s on 16 vCPUs (AMD EPYC).", "rev-vdW-DF2 relaxation of a slab in our DFT code (80 atoms): 45 s on 16 vCPUs (AMD EPYC).", "rev-vdW-DF2 single point on a slab in our DFT code, with a search for lower electronic states, 3 runs (80 to 87 atoms): 29 to 424 s each on 16 vCPUs (AMD EPYC).", "r²SCAN+rVV10 single point on a slab in our DFT code, with a search for lower electronic states, 2 runs (80 to 87 atoms): 156 to 206 s each on 16 vCPUs (AMD EPYC).", "optB88-vdW single point on a slab in our DFT code, with a search for lower electronic states, 2 runs (80 to 87 atoms): 54 to 103 s each on 16 vCPUs (AMD EPYC).", "RPBE single point on a slab in our DFT code, with a search for lower electronic states, 2 runs (80 to 87 atoms): 37 to 56 s each on 16 vCPUs (AMD EPYC).", "searches for saddles and their ends with a learned potential, and not DFT (87 atoms): 20 s on one shared H100.", "rev-vdW-DF2 force constants of an adsorbate by finite differences in our DFT code, 2 runs (87 atoms): 747 to 793 s each on 16 vCPUs (AMD EPYC, Intel Xeon)."]}